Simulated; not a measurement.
{"formula": "SrRhGa", "space_group": "Pnma", "property": "orbital make-up of the electronic states", "method": {"name": "r²SCAN, with Löwdin's projections of the states", "program": "our DFT code", "known_error": "In our tests on 61 crystals, our DFT code and VASP agreed within 0.05 eV on a centre and 1 point on a share nine times in ten, but another choice of orbitals often changes a share by 10 to 60% of itself, and typically moves a centre by 0.1 eV, or by 0.3 for an early metal's d and 0.7 for a metal's p."}, "notes": ["Our DFT code projects the states on free atoms' orbitals, made orthogonal by Löwdin's method, and our own script averages over energy, so counts and shares are approximate.", "A shell's centre is the mean energy of the middle 80% of its filled states, over all its element's atoms, and its marks are the means around their 10% and 90% points. Its count includes its share of the bonds, so a formally empty shell has one too.", "Energies are from the Fermi level, and states are counted down to −12 eV, or −17 for Ga 4s and Ga 4p. A shell may have gaps between its marks, so its centre is a mean and needn't be a level. Weight in a distant band can pull a mark far out, and the centre too.", "Densities of states are of both spins, and are converged to about 5%, except beside narrow peaks and in dips. Those at the Fermi level are averaged over about 0.1 eV, so beside a steep edge they take in its tail.", "The rest of the states lies in shells that aren't named, such as most elements' outer s, or in no orbital, as between the atoms. Most metals' empty p shells aren't projected on, so their neighbours' counts and shares take in part of that weight.", "The empty d shell of Sr is projected on for the shares, and not for the counts.", "The d shell of Sr is wide enough to take in part of the neighbours' states, so its weight at the Fermi level can be too high."], "values": {"filled_shells": {"Rh 4d": {"electrons_per_atom": 8.6, "centre_eV": -2.12, "lower_mark_eV": -3.3, "upper_mark_eV": -1.1}, "Ga 4s": {"electrons_per_atom": 1.4, "centre_eV": -6.46, "lower_mark_eV": -7.4, "upper_mark_eV": -2.7}, "Ga 4p": {"electrons_per_atom": 2.3, "centre_eV": -2.45, "lower_mark_eV": -3.6, "upper_mark_eV": -0.5}}, "states_at_the_fermi_level_per_eV_per_atom": 0.42, "mean_states_per_eV_per_atom_in_ranges_from_the_fermi_level": {"−1.5 to 0 eV": 0.68, "−0.3 to 0 eV": 0.37, "0 to 0.3 eV": 0.52, "0 to 1.5 eV": 0.55}, "shares_at_the_fermi_level_percent": {"Ga 4p": 33, "Rh 4d": 30, "Sr 4d": 24, "Ga 4s": 4, "the rest": 9}, "states_at_the_fermi_level_per_eV_per_atom_of_its_element": {"Sr 4d": 0.31, "Rh 4d": 0.38, "Ga 4s": 0.047, "Ga 4p": 0.41}}, "structure": {"cell": {"a": 7.64, "b": 4.559, "c": 7.304}, "sites": [["Sr", "4c", 0.0175, 0.25, 0.1852], ["Rh", "4c", 0.3446, 0.25, 0.922], ["Ga", "4c", 0.179, 0.25, 0.5996]], "relaxed_in": "r²SCAN", "starting_structure": "a calculated one from the Alexandria database"}, "ground_state": {"method": "r²SCAN", "program": "our DFT code", "energy_above_hull_meV_per_atom": 101, "magnetic_order": "none"}, "notes_on_the_results": {"notes": ["Within 1.5 eV of the Fermi level the density of states, per eV and atom and averaged over about 0.1 eV, is highest (1.64) at −1.40 eV. It stays above half of that from −2.98 to −1.23 eV, which reaches beyond those 1.5 eV. Within 1.5 eV of the Fermi level it is lowest (0.33) at −0.20 eV.", "The remaining notes are on the crystal's structure and ground state.", "The crystal lies 101 meV per atom above another structure of this formula, one from OQMD in space group P4/nmm."]}, "run_times": {"this_property": ["Our DFT code, r²SCAN single point with density of states, 2 runs (12 atoms, 200 k-points, 1,215-point k-mesh for the density of states): 64 to 67 s each on 16 vCPUs (Intel Xeon).", "Of these, the runs added for the analysis of the shells (methods run: r²SCAN) used 17 vCPU-minutes.", "Of these, the runs added for the analysis of the Fermi level (methods run: r²SCAN) used 18 vCPU-minutes.", "A calculation may also rest on runs that weren't added for it."]}}